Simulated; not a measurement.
{"formula": "Ta2NiSi2", "space_group": "C2/m", "property": "Bader charges", "method": {"name": "r²SCAN, with Bader's analysis of the density", "program": "our DFT code", "known_error": "In our tests on over 100 crystals, our DFT code's and VASP's mean charges of an element differed by 0.01 e in the median, and by about 0.3 e at most, in perchlorates, where our DFT code's match a calculation with all the electrons."}, "notes": ["Sites are numbered by element in the order of the structure's list, and are given only where an element's atoms differ by 0.05 e or more.", "A Bader charge is not an oxidation state: in a salt it's usually smaller, and in an alloy it also counts how the atoms share the space.", "Our own script averages the atoms' charges, and gives any maximum of the density on a bond between two like atoms of a non-metal or metalloid to those atoms.", "Electrons between the atoms, as in an electride, count as an atom's unless the density has a maximum there.", "The values leave out spin–orbit coupling."], "caution": "The crystal's structure or ground state is in some doubt; see the notes after the results.", "structure": {"cell": {"a": 9.475, "b": 3.684, "c": 9.066, "beta": 117.96}, "sites": [["Ta", "4i", 0.015, 0, 0.1779], ["Ta", "4i", 0.1937, 0, 0.6031], ["Ni", "4i", 0.2909, 0, 0.1537], ["Si", "4i", 0.3534, 0, 0.9372], ["Si", "4i", 0.4761, 0, 0.615]], "relaxed_in": "r²SCAN", "starting_structure": "a calculated one from the Open Quantum Materials Database"}, "values": {"mean_charges_e": {"Ta": 1.11, "Ni": -1.0, "Si": -0.61}, "charges_of_unlike_sites_e": {"Ta1": 1.14, "Ta2": 1.07, "Si1": -0.28, "Si2": -0.94}, "mean_basin_volumes_Å3": {"Ta": 14.3, "Ni": 12.8, "Si": 14.2}}, "ground_state": {"method": "r²SCAN", "program": "our DFT code", "energy_above_hull_meV_per_atom": 34, "magnetic_order": "none"}, "notes_on_the_results": {"notes": ["The remaining notes are on the crystal's structure and ground state.", "The crystal lies 34 meV per atom above another structure of this formula, one from our own calculations in space group C2/c."]}, "run_times": {"this_property": ["Our DFT code, r²SCAN single point with Bader charges (10 atoms, 800 k-points): 24 s on 16 vCPUs (AMD EPYC)."]}}